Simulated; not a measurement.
{"formula": "La2Hf2O7", "space_group": "Fd-3m", "property": "point defect", "of": {"defect": "interstitial O"}, "method": {"name": "r²SCAN supercell at one k-point, searched from several starting structures in PBEsol, relaxed in VASP, given its energies by single points in our DFT code, corrected for its size, and set against HSE06's band edges", "program": "VASP 6.6.1 for the supercells' structures, with our DFT code for their energies, our DFT code for the band edges and the permittivity, and pydefect 0.10.1 for the correction", "known_error": "This sort of defect wasn't checked systematically, but donors' levels deeper than 0.1 eV were 0.4 eV from measured ones on average, and anion vacancies' 0.6 eV; formation energies were 0.5 eV off for Schottky and Frenkel pairs, nearly all in halides, and a like calculation of neutral oxygen vacancies was 0.8 eV off. All those tests but the oxygen vacancies' had VASP's energies for the supercells, and not our DFT code's. The cells weren't relaxed again in our DFT code, which would usually change the energies only slightly."}, "notes": ["Each charge's spin was chosen in PBEsol, at a k-point that splits degenerate levels, so a higher one may be the true one. Only its likeliest places were calculated, so a lower one may have been missed. Only the nearest neighbours are listed, so longer bonds may be left out. HSE06 often makes so wide a gap too narrow, by a few tenths of an eV or, in the widest, by over 2 eV, so levels may lie further from one edge or both than is given, and one just inside the true gap may be missed. The edges' error also passes into the formation energies of charged states, and of those with a shallow or localised carrier.", "The remaining notes are on the crystal's structure and ground state.", "The gap in r²SCAN is typically 20 to 30% too narrow, by our tests."], "caution": "Some of these results are doubtful; see the notes after them.", "structure": {"origin_choice": 2, "cell": {"a": 10.773}, "sites": [["La", "16c", 0, 0, 0], ["Hf", "16d", 0.5, 0.5, 0.5], ["O", "8a", 0.125, 0.125, 0.125], ["O", "48f", 0.42, 0.125, 0.125]], "relaxed_in": "r²SCAN", "starting_structure": "a calculated one from the Materials Project"}, "values": {"host_band_gap_eV": 5.98, "stable_charges": [1, 0, -2], "further_charges_may_be_stable": true, "transition_levels": [{"charges": "+1/0", "above_valence_band_eV": 0.95, "below_conduction_band_eV": 5.03}, {"charges": "0/-2", "above_valence_band_eV": 1.38, "below_conduction_band_eV": 4.61}], "formation_energy_with_fermi_level_at_valence_band_top_eV": {"+1": 1.5, "0": 2.45, "-2": 5.2}, "formation_energy_with_fermi_level_in_mid_gap_eV": -0.78, "growth_for_these_energies": {"favours_the_defect": "most", "chemical_potentials_from_elements_at_0_K_eV": {"O": -1.1}, "in_equilibrium_with": ["O₂ gas at 1000 K and 1 bar"]}, "opposite_growth": {"chemical_potentials_from_elements_at_0_K_eV": {"O": -5.97}, "in_equilibrium_with": ["solid Hf₆O (structure by analogy)", "solid La₂O₃ from the Materials Project"], "adds_to_formation_energy_eV": 4.87}, "unpaired_electrons": {"+1": 1, "0": 0, "-2": 0}}, "ground_state": {"method": "r²SCAN", "program": "our DFT code", "energy_above_hull_meV_per_atom": 0, "magnetic_order": "none"}, "notes_on_the_results": {"notes": ["Charges from +2 to −2 were calculated, in a supercell of 88 atoms whose images lie 10.8 Å apart. There, at one mean-value k-point, away from Γ, VASP relaxed 18 defect structures with PBEsol, and then, with r²SCAN, the best at each charge that the defect held. A relaxation stops, often at its first step in the second functional, once it is predicted to gain under 4 meV more in the first or 8 meV in the second, and that gain is counted. One that runs out of steps may have up to 50 meV left. The size correction (after Kumagai and Oba) uses a static permittivity of 27.", "Aligned by the mean electrostatic potential, HSE06's valence-band top lies 0.73 eV below r²SCAN's, and its conduction-band bottom 0.39 eV above r²SCAN's, whose gap is 4.86 eV with the supercell's settings. These values leave out spin–orbit coupling, which narrows the ground state's gap by 0.06 eV. Unless it is said below, a deep level stays put while those edges move, so its depth changes by that edge's shift.", "The formation energies and levels are from single points in our DFT code with r²SCAN, at the same k-point, on the structures that VASP relaxed: the perfect cell's and the defect's at charges of +2, +1, 0, −1 and −2, and also as the trapped hole distorts it. The elements' energies are our DFT code's too, as the chemical potentials are. The structures, the spins, the orbitals that decide which states count and the relaxation that follows a capture are VASP's. So are r²SCAN's own gap and band edges above.", "The level (0/−2) takes more than one electron at once (negative U), and there the charge −1 lies 0.34 eV higher with its hole self-trapped (and its self-interaction taken out).", "At a charge of −2, it has 4 Hf at 2.16 Å and 6 O at 2.48 Å. At a charge of 0, it has 1 O at 1.48 Å. At a charge of +1, with one unpaired electron and 73% of the atoms' spin on two O, it has 1 O at 1.36 Å.", "From its element at 0 K, whatever else that would form, it costs 1.10 eV less.", "The following capture's numbers are only for information, and aren't settled, since one of its two states is never stable. At a charge of −1 the defect can capture an electron from the conduction-band bottom, which frees 4.94 eV. The atoms then move, by 3.1 amu^½ Å in mass-weighted distance, and give 1.48 eV to phonons, so the emission peaks at 3.46 eV. Of that relaxation, 0.33 eV is the correction for the cell's size, mostly for the ions' polarisation beyond it. The motion and its forces are only those within the cell. By the forces that set off that motion, the phonons' mean energy is 56 meV, and so the Huang–Rhys factor is 26. That makes the band 0.68 eV wide at half its height in the cold, and 0.76 eV at 300 K. The two states' parabolas cross 2.0 eV up, which is the classical barrier to capture without light. Any error in HSE06's gap passes into these energies. This capture is at the level (−1/−2), 1.04 eV above the valence-band top and 4.94 eV below the conduction-band bottom. That isn't among the levels above, since the state at a charge of −1 misses being stable by 0.34 eV where it comes nearest. In that state the hole traps itself. It is shared by two O, which close from 2.48 to 2.18 Å and hold 38% and 36% of its orbital.", "Much of the conduction-band bottom lies on La, whose 4f levels r²SCAN misplaces, so the defect's levels are less sure than usual.", "These further numbers aren't settled. A state at a charge of +2 isn't counted, since this method can't put a further, loosely held hole on the same footing as the trapped first one. If it is counted, then by r²SCAN's own states, at +2, +1, 0, −1 and −2, without the trapped one, (+2/+1) lies 0.63 eV above the valence-band top.", "With the Fermi level at the valence-band top, the formation energy is 4.17 eV at a charge of −1. By these runs that charge is never stable.", "O₂ is taken as no richer than at 1000 K and 1 bar, and all else is at 0 K. With the Fermi level less than 3.38 eV below the conduction-band bottom its energy is below zero, so it would form until it had pushed the Fermi level back.", "The remaining notes are on the crystal's structure and ground state.", "Learned potentials relaxed some other structures of this formula and put them higher, and DFT didn't calculate them, so one may still be lower."]}, "run_times": {"this_property": ["Our DFT code, HSE06 single point with band energies (22 atoms, 16 k-points, bands at 1 k-point): 55 s on 16 vCPUs (AMD EPYC).", "Our DFT code, r²SCAN single point with band energies, 2 runs (22 atoms, 4×4×4 k-mesh): 9 s (bands at 4 k-points) and 17 s (bands at 14 k-points) on 4 vCPUs.", "Our DFT code, r²SCAN DFPT Γ-point phonons, permittivity and Born charges with their ground state (22 atoms, 3×3×3 k-mesh, further k-points of its own for the field's response): 45 s on 16 vCPUs (AMD EPYC).", "pydefect, finite-size charge corrections, 22 runs: 2 to 6 s each on 4 vCPUs, summing to 67 s.", "Our DFT code, r²SCAN single point, 7 runs (1 k-point): from 34 s (89 atoms, charged cell) to 1.7 min (89 atoms, spin-polarised, charged cell) on 4 vCPUs (Intel Xeon), summing to 7.6 min.", "Its runs, timed or not, include those on the perfect crystal, and any on an element, but not those behind its hull of competing phases."]}}